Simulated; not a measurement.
{"formula": "Hf8In", "space_group": "I4/mmm", "property": "electric field gradients and quadrupole couplings", "method": {"name": "r²SCAN", "program": "dft", "known_error": "In our tests on 74 crystals, 83 quadrupole couplings of various elements lay typically 10% from the measured ones, and within 25% four times in five, though small ones can be far off."}, "notes": ["The gradients are for atoms at rest. Vzz is the tensor's principal value of largest size. A coupling is the size of eQVzz/h, for the isotope's tabulated quadrupole moment Q (Stone, IAEA, INDC(NDS)-0833, 2021). A site's number counts its element's sites in the structure's order.", "Spin–orbit coupling is left out, which can move the gradients at and beside Hf and In. In our tests it moved some heavy elements' by next to nothing, and Bi's in Bi₂Se₃ by over half."], "caution": "Some of these results are doubtful; see the notes after them.", "structure": {"cell": {"a": 9.574, "c": 4.352}, "sites": [["Hf", "8h", 0.331, 0.331, 0], ["Hf", "8i", 0.3356, 0, 0], ["In", "2a", 0, 0, 0]], "relaxed_in": "r²SCAN", "starting_structure": "a calculated one from the Alexandria database"}, "values": {"sites": {"Hf1": {"Vzz_1e21_V_per_m2": 4.89, "asymmetry": 0.2, "isotope": "177Hf", "quadrupole_coupling_size_MHz": 399, "highest_NQR_line_MHz": 85.1}, "Hf2": {"Vzz_1e21_V_per_m2": 6.05, "asymmetry": 0.81, "isotope": "177Hf", "quadrupole_coupling_size_MHz": 493, "highest_NQR_line_MHz": 98.1}, "In": {"Vzz_1e21_V_per_m2": -3.32, "asymmetry": 0.0, "Vzz_axis": "along c", "isotope": "115In", "quadrupole_coupling_size_MHz": 61.9, "highest_NQR_line_MHz": 10.3}}}, "ground_state": {"method": "r²SCAN", "program": "dft", "energy_above_hull_meV_per_atom": 19, "magnetic_order": "none"}, "notes_on_the_results": {"notes": ["By Löwdin's projections, In's p orbital along the axis of Vzz holds 0.95 electrons, and the two across it 0.91 each on average. These counts move charge from anions to cations, so they compare only between sites with like neighbours, and to about 0.03 electron. In our tests an imbalance of under 0.2 electron followed the gradient poorly.", "At Hf1 and Hf2, a coarser mesh of k-points may change the gradient by up to a quarter, or by 0.04 × 10²¹ V/m² where it is small.", "Where the asymmetry is near 1, Vzz's sign and axis say little."]}, "run_times": {"this_property": ["r²SCAN single point with electric field gradients (9 atoms, 2,187 k-points): 22 s on 16 vCPUs (AMD EPYC).", "r²SCAN single point with electric field gradients (9 atoms, 1,029 k-points): 30 s on 4 vCPUs (AMD EPYC).", "r²SCAN single point (9 atoms, 648 k-points): 58 s on 4 vCPUs (AMD EPYC).", "Together these used 12 vCPU-minutes."]}}